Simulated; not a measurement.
{"formula": "ZrNb2Co", "space_group": "P2_1/m", "property": "optical response and colour of a metal", "method": {"name": "r²SCAN", "program": "dft", "known_error": "In our tests on 21 metals, its reflectance near 633 nm missed the measured one by 4 percentage points in the median, but by 19 to 28 in copper, TiN and AuAl₂, and in an earlier test by 38 in VN."}, "notes": ["The spectrum is that of independent particles, without local fields or spin–orbit coupling. The free electrons' damping isn't calculated, but taken as 0.1 eV. The transitions between bands are smeared by 0.1 eV, and their lifetimes, which would smooth peaks and dips, are left out.", "A reflectance is a flat surface's at normal incidence, and the colour is that of its mirror reflection in daylight. They and ε are means over polarisations. The film is free-standing and has that mean ε, and the sunlight is AM1.5G. The sphere is far smaller than the wavelength, and a value for a range is a mean over photon energy.", "The lowest plasmon is taken as the first energy at which ε₁ rises through zero with an ε₂ under 2, or under 5 if that zero is sharp. The strongest peak of energy loss can lie far higher. Over 8 eV ε₁ often grazes zero, so the plasmon can be many eV wide, and another zero could have counted. Its energy hasn't been tested against measurement.", "The remaining notes are on the crystal's structure and ground state.", "r²SCAN puts the magnetic metals Cr, Fe and Co too low in energy beside many of their compounds, so one that has been made can seem unstable, most of all where that element is among its competing phases."], "structure": {"cell": {"a": 3.144, "b": 8.676, "c": 5.34, "beta": 106.38}, "sites": [["Zr", "2e", 0.0821, 0.25, 0.1643], ["Nb", "4f", 0.3603, 0.0494, 0.7303], ["Co", "2e", 0.7889, 0.25, 0.5812]], "relaxed_in": "r²SCAN", "starting_structure": "a calculated one from the Alexandria database"}, "values": {"unscreened_plasma_energy_of_free_electrons_eV": 3.69, "least_unscreened_plasma_energy_over_polarisations_eV": 2.8, "polarisation_of_plasmon_and_onset": "in the direction in which the crystal conducts best", "lowest_plasmon_eV": 18.52, "interband_onset_eV": null, "reflectance_percent": {"450 nm": 56, "550 nm": 62, "633 nm": 65, "650 nm": 64}, "permittivity_at_633_nm": {"ε1": -6.0, "ε2": 33}, "interband_ε2": {"0.5 eV": 85, "0.75 eV": 57, "1 eV": 60, "1.25 eV": 46, "1.5 eV": 41, "2 eV": 32, "3 eV": 20, "5 eV": 11}, "plasmonic_quality_−ε1/ε2_at_633_nm": 0.18, "colour_CIELAB": {"L*": 83, "a*": 1, "b*": 5, "C*": 5}, "sunlight_absorbed_by_an_opaque_piece_percent": 36, "daylight_through_a_10_nm_film_percent": 16, "width_of_hyperbolic_range_eV": 0.0, "absorption_of_a_small_sphere_in_water_um2_per_um3": {"400 to 700 nm": 11, "700 to 1350 nm": 3.3}, "mean_interband_ε2_from_800_to_2500_nm": 55}, "ground_state": {"method": "r²SCAN", "program": "dft", "energy_above_hull_meV_per_atom": 144, "magnetic_order": "none"}, "notes_on_the_results": {"notes": ["The free electrons' plasma energy is 3.69 eV (5.0 along a, 2.9 perpendicular to the ab plane and 2.8 along b). The plasmon is given for light polarised in the direction in which the crystal conducts best. With the transitions between bands, the lowest plasmon lies at 18.52 eV, where that polarisation's ε₁ rises through zero and ε₂, with the free electrons' part, is 0.59.", "For light polarised in the direction in which the crystal conducts best, the ε₂ of the transitions between bands is already over 1 at 0.3 eV, the lowest energy that is looked at, so no onset is given. A clear window, in which it stays under 1 just above the plasmon, is looked for only where the plasmon lies under 5 eV.", "At 633 nm, depending on the polarisation, the reflectance runs from 62 to 68%, a contrast of 6 points.", "The absorption of a small sphere of it in water has no strong, clear peak between 0.5 and 5 eV, but rises to 44 μm² per μm³ by 5 eV. The sphere's plasmon needs ε₁ near −3.5 and a small ε₂.", "From 0.38 eV to 1.45 eV, ε₁ is negative for one polarisation and positive for another, and that is the widest of several such stretches. But to count as hyperbolic it has to be larger in size than ε₂ in both, and no such range is 0.05 eV wide. Within that stretch it comes nearest at 0.76 eV, where ε is −15 + 53i at 3° from a and 14 + 55i nearly perpendicular to the ab plane.", "The remaining notes are on the crystal's structure and ground state.", "The crystal's structure is within 0.1 Å of space group Cmcm."]}, "run_times": {"this_property": ["r²SCAN single point with independent-particle optics (8 atoms, 448 k-points, 112-point k-mesh for the optics, 139 bands, k·p interpolation between the k-points): 2.2 min on 4 vCPUs (AMD EPYC)."]}}